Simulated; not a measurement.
{"formula": "NaMgF3", "space_group": "Pnma", "property": "relaxed structure and ground state", "method": {"name": "PBE", "program": "dft", "in_general": "The crystal is relaxed with density functional theory in a plane-wave PAW code, using PBE, a GGA functional, with spin. DFT starts from a learned potential's guess (PET-MAD or PET-OMat) where that lies near the starting structure, and from the starting structure too where the guess goes far. A few collinear magnetic orders are tried wherever a moment survives, and the relaxation keeps the starting symmetry unless such an order lowers it. All this is at 0 K, for perfectly ordered crystals, without zero-point energy, spin–orbit coupling, a Hubbard U or long-range dispersion forces."}, "values": {"volume_Å3_per_atom": 11.77, "density_g_per_cm3": 2.94, "formation_energy_eV_per_atom": -3.222, "band_gap_eV": 6.74, "least_direct_gap_eV": 6.74, "magnetic_order": "none"}, "structure": {"cell": {"a": 5.575, "b": 7.774, "c": 5.43}, "sites": [["Na", "4c", 0.0467, 0.25, 0.4879], ["Mg", "4a", 0, 0, 0], ["F", "4c", 0.4702, 0.25, 0.5921], ["F", "8d", 0.2058, 0.5482, 0.7034]], "relaxed_in": "PBE", "starting_structure": "a measured one from the Crystallography Open Database", "before_relaxation": {"space_group": "Pnma", "cell": {"a": 5.489, "b": 7.669, "c": 5.362}, "sites": [["Na", "4c", 0.044, 0.25, 0.4906], ["Mg", "4a", 0, 0, 0], ["F", "4c", 0.4727, 0.25, 0.5863], ["F", "8d", 0.2041, 0.547, 0.703]]}}, "measured": ["Measured at 300 K: a = 5.489 Å, b = 7.669 Å and c = 5.362 Å (Mitchell et al., Physics and Chemistry of Minerals, 2007; COD 9010943). The relaxed volume is 4.3% larger. In the measured cell, the relaxed fractional coordinates put every atom within 0.04 Å of its measured place."], "notes_on_the_results": {"notes": ["Relaxed NaMgF₃: space group Pnma, 20 atoms in the primitive cell, 11.77 Å³ per atom, 2.94 g/cm³", "Neighbours: Na has 8 F at 2.32 to 2.74 Å [2 more F at 3.18 to 3.26 Å]. Mg has 6 F at 2.01 Å [MgF₆ octahedron]. F1 has 2 Mg at 2.01 Å (150° apart) and 2 Na at 2.32 and 2.43 Å. F2 has 2 Mg at 2.01 Å (150° apart) and 3 Na (1 at 2.35, 1 at 2.60 and 1 at 2.74 Å). The shortest Na–Mg distance is 3.19 Å, Na–Na 3.80 Å and Mg–Mg 3.89 Å.", "Formation energy: −3.222 eV per atom, from bcc Na (space group Im-3m), hcp Mg (space group P6_3/mmc) and F₂ molecules.", "Magnetism: no moments survive from a start with parallel spins.", "Band gap (PBE): 6.74 eV, direct, at Γ."]}, "run_times": {"this_calculation": ["The learned potential PET-MAD, first guess at the structure, which DFT may not use (20 atoms): 10 s on 4 vCPUs (AMD EPYC).", "PBE single point, 2 runs (20 atoms): 7 s (36 k-points, spin-polarised) and 7 s (180 k-points) on 4 vCPUs (AMD EPYC).", "PBE relaxation (20 atoms, 36 k-points, 6 steps): 16 s on 4 vCPUs (AMD EPYC).", "PBE single point with band energies, 2 runs (20 atoms, 36 k-points): 3 s (bands at 5 k-points) and 12 s (bands at 74 k-points) on 4 vCPUs (AMD EPYC).", "Together these used 3.7 vCPU-minutes."]}}